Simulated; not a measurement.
{"formula": "Tl2Bi2USe6", "space_group": "C2/m", "property": "altermagnetism and spin splitting", "method": {"name": "r²SCAN+rVV10", "program": "dft", "known_error": "Its classing of a given order agreed with a second analysis for all 137 antiferromagnets in our tests, so it is as sure as the calculated order and structure."}, "notes": ["The values leave out spin–orbit coupling.", "The remaining notes are on the crystal's structure and ground state.", "A partly filled 5f shell has several states in r²SCAN, and a calculation can end in one that is up to 0.1 eV per atom above the lowest, with another gap and another ranking of the magnetic orders.", "The moments on uranium are the spins alone, without the orbital moment, which opposes the spin and is usually as large or larger. The real moments on uranium, and their order, may be quite different, or they may vanish.", "r²SCAN puts the filled 5f levels of uranium too high and the empty ones too low, so the real gap may be much wider than r²SCAN's.", "The ground state's band edges weren't searched for again with spin–orbit coupling, so its gap with that may be too wide. The ground state's two gaps alone don't show whether spin–orbit coupling has inverted the bands.", "With spin–orbit coupling a gap in r²SCAN+rVV10 is usually too narrow, unless the bands are inverted, so it needn't be nearer the real one than the gap without.", "r²SCAN+rVV10 can choose the wrong magnetic order, or give one to a crystal that really has none."], "structure": {"cell": {"a": 7.277, "b": 12.606, "c": 7.983, "beta": 108.11}, "sites": [["Tl", "4g", 0, 0.1683, 0], ["Bi", "4h", 0, 0.3309, 0.5], ["U", "2c", 0, 0, 0.5], ["Se", "4i", 0.2519, 0, 0.2886], ["Se", "8j", 0.2362, 0.1611, 0.7134]], "relaxed_in": "r²SCAN+rVV10", "starting_structure": "a calculated one from the Alexandria database"}, "values": {"is_altermagnet": false, "largest_spin_moment_within_a_sphere_μB": 2.01}, "ground_state": {"method": "r²SCAN+rVV10", "program": "dft", "energy_above_hull_meV_per_atom": 20, "magnetic_order": "antiferromagnetic"}, "notes_on_the_results": {"notes": ["In the calculated order, spins are opposed in 2/3 of the U–U pairs at 7.28 Å and in none at 7.98 Å. The real crystal's pattern can be another.", "It isn't an altermagnet, since a translation takes one spin's atoms to the other's, which makes the two spins' bands the same at every k-point. None of the orders that were searched is one.", "The remaining notes are on the crystal's structure and ground state.", "The spins lie 7.3 Å or more apart and hardly couple, so they would be paramagnetic at all but the lowest temperatures."]}}